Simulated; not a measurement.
{"formula": "BaZnIn", "space_group": "P6_3/mmc", "property": "plasma frequency and Fermi velocity", "method": {"name": "r²SCAN", "program": "The DFT code and BoltzTraP2 26.3.1", "known_error": "In our tests on 28 metals, its plasma frequencies missed the measured ones by 13% in the median and were mostly too high, most of all in the magnets Fe and FeSn, at 1.7 and 2.6 times the measured."}, "notes": ["BoltzTraP2 interpolated the bands from 2349 irreducible k-points. The sums over the Fermi surface are at 300 K, without spin–orbit coupling. The plasma frequency is Drude's, unscreened. All electrons are taken to have one mean free path λ, which isn't calculated. Correlations that make electrons heavier are left out."], "values": {"plasma_frequency_eV": 2.52, "rms_fermi_velocity_1e5_m_per_s": 5.61, "resistivity_times_mean_free_path_1e-16_ohm_m2": 48.3, "lowest_plasma_frequency_eV": 2.3, "highest_plasma_frequency_eV": 2.9, "resistivity_times_mean_free_path_along_best_axis_1e-16_ohm_m2": 37.6, "resistivity_times_mean_free_path_along_worst_axis_1e-16_ohm_m2": 56.3}, "structure": {"cell": {"a": 4.986, "c": 17.341}, "sites": [["Ba", "2a", 0, 0, 0], ["Ba", "2b", 0, 0, 0.25], ["Zn", "4f", "1/3", "2/3", 0.1251], ["In", "4f", "1/3", "2/3", 0.6332]], "relaxed_in": "r²SCAN", "starting_structure": "a calculated one from the Alexandria database"}, "ground_state": {"method": "r²SCAN", "program": "dft", "energy_above_hull_meV_per_atom": 60, "magnetic_order": "none"}, "notes_on_the_results": {"notes": ["The plasma frequency is 2.30 eV in the ab plane and 2.90 along c, with a root mean square of 2.52. On their own k-mesh, these sums have 0.24 states per eV and atom at the Fermi level.", "The resistivity times λ is 56.3 × 10⁻¹⁶ Ω m² in the ab plane and 37.6 along c, with a harmonic mean of 48.3."]}, "run_times": {"this_property": ["r²SCAN single point with band energies (12 atoms, 192 k-points, bands at 28 k-points): 34 s on 4 vCPUs (Intel Xeon).", "r²SCAN single point with band energies, 12 runs (12 atoms, 192 k-points): from 14 s (bands at 63 k-points) to 69 s (bands at 783 k-points) on 16 vCPUs (Intel Xeon), summing to 8.2 min.", "BoltzTraP2, band interpolation and Boltzmann transport, 6 runs (12 atoms): from 5 s (11 bands, 28 irreducible k-points) to 55 s (12 bands, 2,349 irreducible k-points) on 4 vCPUs (AMD EPYC), summing to 92 s.", "Together these used 2.3 vCPU-hours."]}}